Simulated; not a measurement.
{"formula": "U2(C2O4)F6·2H2O", "space_group": "C2/c", "property": "magnetic ground state among collinear orders", "method": {"name": "r²SCAN+U (U = 1 eV on uranium)", "program": "dft", "known_error": "On oxides and halides of Ce and uranium we have tested it on only two measured magnets, which are too few to give its error."}, "notes": ["The formula unit of a net moment is UH₂CO₃F₃.", "The moments are spins alone, and a site's is that within a sphere whose radius is about 0.4 of its atom's shortest bond.", "The values with spin–orbit coupling rest on a further run, with no atom moved and the spins started along c. All the others leave it out.", "The moments on uranium are the spins alone, without the orbital moment, which opposes the spin and is usually as large or larger. The real moments on uranium, and their order, may be quite different, or they may vanish.", "In our tests on UO₂, CeO₂ and CeF₃, the gap in r²SCAN+U was about 1 to 3 eV too narrow (against the measured gaps in Chen and Kaltsoyannis, J. Phys. Chem. C 126, 11426, 2022; Lukens et al., Chemical Science, 2023; and Itoh et al., Journal of Luminescence, 2009).", "With spin–orbit coupling a gap in r²SCAN+U is usually too narrow, so it needn't be nearer the real one than the gap without."], "caution": "Some of these results are doubtful; see the notes after them.", "values": {"magnetic_order": "antiferromagnetic", "kind_of_order_is_decided_in_this_method": false, "net_moment_μB_per_formula_unit": 0.0, "site_moments_μB": {"U": [1.7, -1.7]}, "with_spin_orbit": {"sizes_of_spin_moments_μB": {"U": 1.61}}, "without_it_on_the_same_k_points": {"sizes_of_spin_moments_μB": {"U": 1.7}}, "list_of_orders": [{"order": "the ground state's order (spins opposed in all of the U–U pairs at 4.00 Å, all at 4.42 Å, none at 4.53 Å and 1/3 at 6.34 Å)", "energy_meV_per_magnetic_atom": -0.4}, {"order": "spins opposed in all of the U–U pairs at 4.00 Å, all at 4.42 Å, none at 4.53 Å and none at 6.34 Å", "energy_meV_per_magnetic_atom": -0.2}, {"order": "spins opposed in none of the U–U pairs at 4.00 Å, none at 4.42 Å, none at 4.53 Å and 1/3 at 6.34 Å", "energy_meV_per_magnetic_atom": -0.1}, {"order": "spins opposed in all of the U–U pairs at 4.00 Å, none at 4.42 Å, all at 4.53 Å and all at 6.34 Å", "energy_meV_per_magnetic_atom": -0.1}, {"order": "parallel spins", "energy_meV_per_magnetic_atom": 0}, {"order": "spins opposed in none of the U–U pairs at 4.00 Å, all at 4.42 Å, all at 4.53 Å and all at 6.34 Å", "energy_meV_per_magnetic_atom": 0.0}]}, "structure": {"cell": {"a": 17.409, "b": 6.053, "c": 8.625, "beta": 96.3}, "sites": [["U", "8f", 0.173, 0.1159, 0.1285], ["H", "8f", 0.0862, 0.4492, 0.6907], ["H", "8f", 0.1343, 0.4784, 0.3448], ["C", "8f", 0.0038, 0.114, 0.5401], ["O", "8f", 0.0522, 0.2419, 0.9826], ["O", "8f", 0.0666, 0.152, 0.6233], ["O", "8f", 0.1085, 0.4217, 0.2467], ["F", "8f", 0.1557, 0.0473, 0.39], ["F", "8f", 0.2023, 0.4079, 0.9805], ["F", "8f", 0.2327, 0.205, 0.7092]], "relaxed_in": "r²SCAN+U (U = 1 eV on uranium)", "starting_structure": "a measured one from the Crystallography Open Database"}, "ground_state": {"method": "r²SCAN+U", "program": "dft", "energy_above_hull_meV_per_atom": 4}, "notes_on_the_results": {"notes": ["By their coarse meshes of k-points, the list's energies can be several meV off.", "The lowest orders that were compared lie within 1 meV per magnetic atom of each other, so in this method the crystal would order only below about 10 K, if at all, unless other pairs of spins couple more strongly.", "The magnetic order is undecided, since the lowest states are too close to rank with confidence. One of them has a net moment of 1.0 μB per formula unit, and the values are for another. Spins are opposed in all of the U–U pairs at 4.00 Å and in all at 4.42 Å. The spins form alternating (100) layers, 2.7 to 6.0 Å apart. The pairs that F bridges at over 140° are U–F–U at 4.42 Å (149°), all opposed; and U–F–U at 4.53 Å (158°), all parallel.", "This is the lowest state found from 11 collinear starts. The list's distances and energies, per U, are from rougher runs with fewer k-points, on the structure relaxed from parallel spins. With the full k-points, and relaxed only where that promised a gain, this state lies 0.4 meV per U below parallel spins. Relaxing this order promised next to no gain, so its structure is the one to which the parallel start relaxed. The gap depends on the order: in r²SCAN+U and on the same k-points, another state, with a net moment of 1.0 μB per formula unit, has a gap that is 0.14 eV narrower. In the rougher runs, an opposed order at 0.0 meV per U has a gap in r²SCAN+U that is 0.21 eV wider than parallel spins'. The list leaves out further states, from −0.1 up.", "The electrons with a U may settle in several states, and this is the lowest that a search found in this cell."]}}